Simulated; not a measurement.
{"step": "CHCHCCHCHC* → CCHCHC* + C2H2*", "face": "W(110)", "about": "Part of a network of reactions for the thermal atomic layer deposition of W on itself. The slab was cut from the crystal at rev-vdW-DF2's lattice (a = 3.172 Å), and is 6.7 Å thick, with its lowest 50% of atoms held. In rev-vdW-DF2's tests of this slab with Cl, CO and an adatom, a finer k-mesh than the energies' moved an energy of adsorption by up to 0.04 eV (2.1%), a wider cell (where the site was the same) by 0.010 eV (0.5%), and more held layers by 0.02 eV (0.8%), where the percentages are of those energies' mean size.", "method": "Plane-wave PAW DFT in our DFT code. rev-vdW-DF2 made the structures and vibrations, from starts that learned potentials proposed, and r²SCAN+rVV10, optB88-vdW and RPBE are single points on those structures. optB88-vdW is close kin to rev-vdW-DF2, so their agreement shows little, and RPBE has no dispersion, so it binds large fragments too weakly. A star marks what is adsorbed. Each fragment is alone in its cell on a clean face, where a film that grows is crowded and rough. Energies are electronic, with no zero-point energy unless they say so. The slab is W64, with its lowest 32 atoms held, in a cell of 1.14 nm² by 22.5 Å, with a dipole correction. Its k-mesh is 3×3 for structures and 3×3 for energies, which are extrapolated from a Gaussian smearing of 0.2 eV. Each energy had a search for lower electronic states. rev-vdW-DF2's also tested for a magnet, and the other methods have spin only where it found one. Wavenumbers are with the slab held still, so by the reduced mass the stretch of a bond to one of its atoms is too low, by up to about half where that atom is much the lighter. Reactants and products are each at their lowest found, and apart, from runs that aren't among those timed here. Atoms count as bonded within 1.22 times the sum of their covalent radii plus 0.1 Å, and hollows of different stacking aren't told apart.", "search": "The learned potential PET-MAD began 18 scans and 40 guesses with the bonds half made, and refined the lowest, which it also tried at 24 other places. Another learned potential climbed from 32 copies of the lowest tops. DFT tried 2 of the lowest paths, and a lower one may exist. Moves between sites and conformers are taken to be faster than the step. One calculator jumped between all these structures, which is the likely cause of any warning on its trajectory's energy.", "known_errors": ["Against 15 barriers of small molecules on Ru, Rh, Ir and NiAl, derived from measurements (three are those of functionals that match molecular beams, one of them RPBE), the mean absolute error was 0.41 eV (46% of the mean size) in rev-vdW-DF2, 0.50 (55%) in r²SCAN+rVV10, 0.35 (39%) in optB88-vdW and 0.16 (18%) in RPBE. On average rev-vdW-DF2 put the 7 from the gas 0.56 eV (77%) too low, the 5 splittings on the surface 0.29 eV (31%) too low and the 3 recombinations 0.28 eV (22%) too high. In rev-vdW-DF2, 29 differences between them of over 0.2 eV (0.87 on average) were 58% off, and 86% had the right sign. So rev-vdW-DF2 missed our pass mark (0.2 eV and 25%, with differences under 50% off and 85% right in sign). RPBE met it. Trends between faces are barely tested. No measured case had a halogen, a precursor or a large ligand, or was on Mo or a silicide.", "A random 162 steps were searched again on PET-MAD alone, about three times as hard and from another seed. In rev-vdW-DF2 its top was over 0.1 eV lower (about 14% of a typical barrier) in 24, and that much higher in 11. Only 10 of the lower ones were converged saddles that lead to the products, and those were at most 0.5 eV lower.", "As a test of the program alone, VASP made r²SCAN+rVV10 single points on the same structures for 1099 steps of smaller fragments without spin. Its barriers differed from our DFT code's by a mean 0.004 eV (0.6% of their mean size), and by at most 0.03."], "outcome": "The top is a saddle that was converged on DFT's forces, with a negative curvature along its mode. DFT relaxations from its two sides gave the structures before and after it. Those could stop at 0.05 eV/Å, so either may be a shelf and no true minimum.", "top_above_the_reactants_eV": {"rev-vdW-DF2": 0.35, "r²SCAN+rVV10": 0.33, "optB88-vdW": 0.39, "RPBE": 0.4, "range": "0.07 eV, 19% of their mean size (0.06 eV without RPBE)"}, "reaction_energy_eV": {"rev-vdW-DF2": -1.15, "r²SCAN+rVV10": -1.41, "optB88-vdW": -1.13, "RPBE": -1.24, "range": "0.28 eV, 23% of their mean size (0.28 eV without RPBE)", "signs": "agree"}, "rates": {"about": "By transition-state theory, at kT/h over the highest in free energy of the top and the two sides, with no tunnelling, diffusion or count of equivalent paths. Where two fragments meet, a constant is per site, and is to be multiplied by both coverages. The adsorbate's atoms vibrate harmonically on a rigid slab, with imaginary modes and those under 50 cm⁻¹ raised to that, which understates the entropy of what is loosely bound.", "°C": [200, 300, 400], "forward": {"rev-vdW-DF2_zero_point_change_to_the_top_eV": -0.03, "rev-vdW-DF2_prefactor_over_the_top_at_300_°C_per_s": "9.2e+12", "log10_rate_constant_per_s": {"rev-vdW-DF2": [9.5, 10.2, 10.6], "r²SCAN+rVV10": [9.7, 10.3, 10.8], "optB88-vdW": [9.1, 9.8, 10.3], "RPBE": [9.0, 9.7, 10.3], "range": [0.7, 0.6, 0.5], "range_without_RPBE": [0.6, 0.5, 0.5]}}, "backward": {"rev-vdW-DF2_zero_point_change_to_the_top_eV": 0.0, "rev-vdW-DF2_prefactor_over_the_top_at_300_°C_per_s": "6.0e+12", "log10_rate_constant_per_s": {"rev-vdW-DF2": [-3.2, -0.4, 1.6], "r²SCAN+rVV10": [-5.7, -2.5, -0.2], "optB88-vdW": [-3.4, -0.5, 1.5], "RPBE": [-4.7, -1.6, 0.5], "range": [2.5, 2.1, 1.8], "range_without_RPBE": [2.5, 2.1, 1.8]}}}, "in_rev-vdW-DF2": {"apart": {"CHCHCCHCHC*": "C to 3 W (×3); C to 1 W (×2); C to 2 W", "C2H2*": "C to 3 W (×2)", "CCHCHC*": "C to 3 W (×2); C to 1 W (×2)"}, "along_the_path": {"before": {"eV_against_the_top_on_the_structures_mesh": -0.12, "parting_C6–C7_Å": 1.53, "bonded": "C to 3 W (×4); C to 1 W (×2)"}, "top": {"eV_against_the_top_on_the_structures_mesh": 0.0, "parting_C6–C7_Å": 1.84, "bonded": "C to 3 W (×4); C to 1 W (×2)"}, "after": {"eV_against_the_top_on_the_structures_mesh": -0.65, "parting_C6–C7_Å": 2.66, "bonded": "C to 3 W (×3); C to 1 W (×2); C to 4 W"}}, "at_the_top": {"bonds_to_the_slab_Å": {"C1–W(s)": [2.03, 2.22, 2.27], "C2–W(s)": [2.32], "C4–W(s)": [2.62], "C6–W(s)": [2.2, 2.22, 2.22], "C7–W(s)": [2.27, 2.35, 2.37], "C9–W(s)": [2.17, 2.23, 2.27]}, "own_bonds_Å": {"C1–C2": 1.42, "C2–C4": 1.44, "C4–C6": 1.45, "C6–C7": 1.84, "C7–C9": 1.47}, "bader_charge_e": -2.86, "bader_charges_e": {"C1": -0.91, "C2": -0.13, "C4": -0.11, "C6": -0.73, "C7": -0.45, "C9": -0.74}, "work_function_eV": {"clean": 5.02, "with_it": 4.47}, "d_band_centre_of_the_bonded_atoms_when_clean_eV": 0.0, "largest_move_of_a_slab_atom_Å": 0.18, "wavenumbers_cm-1": "280i 196 222 285 308 333 377 404 433 473 492 514 527 724 760 763 829 852 1001 1036 1054 1145 1194 1231 1332 1358 2944 2983 2987 3034", "structure_Å": "C1 0.00 0.00 1.38; C2 0.65 0.91 2.26; H3 1.38 0.60 3.02; C4 0.25 2.29 2.22; H5 0.75 2.97 2.92; C6 -0.90 2.72 1.46; C7 -0.83 4.54 1.67; H8 -0.41 4.54 2.69; C9 -2.01 5.43 1.53; H10 -2.45 5.74 2.49; W(s) -0.50 -1.47 0.07; W(s) -1.46 1.13 0.05; W(s) 1.42 1.12 0.09; W(s) 0.48 3.70 0.02; W(s) -2.43 3.67 0.15; W(s) -0.51 6.25 0.10; W(s) -3.30 6.30 0.02"}}, "run_times": ["a search for a fragment's poses with the learned potential PET-MAD (74 atoms): 478 s on 16 vCPUs (Intel Xeon).", "a search for a step's saddles with the learned potential PET-MAD (74 atoms): 423 s on 16 vCPUs (Intel Xeon).", "rev-vdW-DF2 search for a saddle and its ends in our DFT code, with the learned potential PET-MAD choosing the steps (74 atoms): 1,567 s on 16 vCPUs (Intel Xeon).", "rev-vdW-DF2 relaxation of a slab in our DFT code (64 atoms): 78 s on 16 vCPUs (Intel Xeon).", "rev-vdW-DF2 single point on a slab in our DFT code, with a search for lower electronic states, 3 runs (64 to 74 atoms): 35 to 774 s each on 16 vCPUs (AMD EPYC, Intel Xeon).", "r²SCAN+rVV10 single point on a slab in our DFT code, with a search for lower electronic states, 2 runs (64 to 74 atoms): 196 to 258 s each on 16 vCPUs (AMD EPYC, Intel Xeon).", "optB88-vdW single point on a slab in our DFT code, with a search for lower electronic states, 2 runs (64 to 74 atoms): 70 to 75 s each on 16 vCPUs (AMD EPYC).", "RPBE single point on a slab in our DFT code, with a search for lower electronic states, 2 runs (64 to 74 atoms): 36 to 54 s each on 16 vCPUs (AMD EPYC, Intel Xeon).", "searches for saddles and their ends with a learned potential, and not DFT (74 atoms): 11 s on one shared H100.", "rev-vdW-DF2 force constants of an adsorbate by finite differences in our DFT code, 2 runs (74 atoms): 861 to 1,648 s each on 16 vCPUs (AMD EPYC, Intel Xeon)."]}